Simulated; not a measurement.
{"formula": "CuAuZn2", "space_group": "Fm-3m", "property": "Bader charges", "method": {"name": "r²SCAN, with Bader's analysis of the density", "program": "our DFT code", "known_error": "In our tests on over 100 crystals, our DFT code's and VASP's mean charges of an element differed by 0.01 e in the median, and by about 0.3 e at most, in perchlorates, where our DFT code's match a calculation with all the electrons."}, "notes": ["A Bader charge is not an oxidation state: in a salt it's usually smaller, and in an alloy it also counts how the atoms share the space.", "Our own script averages the atoms' charges, and gives any maximum of the density on a bond between two like atoms of a non-metal or metalloid to those atoms.", "Electrons between the atoms, as in an electride, count as an atom's unless the density has a maximum there.", "The values leave out spin–orbit coupling.", "The remaining notes are on the crystal's structure and ground state.", "A real form can lie above another if it is made at high pressure or temperature. DFT can also misrank two forms, as r²SCAN puts rutile above anatase, and hcp Co above bcc."], "values": {"mean_charges_e": {"Cu": 0.02, "Au": -0.9, "Zn": 0.44}, "mean_basin_volumes_Å3": {"Cu": 12.9, "Au": 20.2, "Zn": 11.7}}, "structure": {"cell": {"a": 6.094}, "sites": [["Cu", "4a", 0, 0, 0], ["Au", "4b", 0.5, 0.5, 0.5], ["Zn", "8c", 0.25, 0.25, 0.25]], "relaxed_in": "r²SCAN", "starting_structure": "a measured one from the Crystallography Open Database"}, "ground_state": {"method": "r²SCAN", "program": "our DFT code", "energy_above_hull_meV_per_atom": 15, "magnetic_order": "none"}, "notes_on_the_results": {"notes": ["The remaining notes are on the crystal's structure and ground state.", "The crystal lies 15 meV per atom above another structure of this formula, one from Alexandria in space group I-4m2."]}, "run_times": {"this_property": ["Our DFT code, r²SCAN single point with Bader charges (4 atoms, 16×16×16 k-mesh): 11 s on 4 vCPUs (Intel Xeon)."]}}